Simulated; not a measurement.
{"formula": "CaPt2", "space_group": "Fd-3m", "property": "Bader charges", "method": {"name": "r²SCAN, with Bader's analysis of the density", "program": "our DFT code", "known_error": "In our tests on over 100 crystals, our DFT code's and VASP's mean charges of an element differed by 0.01 e in the median, and by about 0.3 e at most, in perchlorates, where our DFT code's match a calculation with all the electrons."}, "notes": ["A Bader charge is not an oxidation state: in a salt it's usually smaller, and in an alloy it also counts how the atoms share the space.", "Our own script averages the atoms' charges, and gives any maximum of the density on a bond between two like atoms of a non-metal or metalloid to those atoms.", "Electrons between the atoms, as in an electride, count as an atom's unless the density has a maximum there.", "The values leave out spin–orbit coupling."], "values": {"mean_charges_e": {"Ca": 1.42, "Pt": -0.71}, "mean_basin_volumes_Å3": {"Ca": 12.8, "Pt": 21.6}}, "structure": {"origin_choice": 2, "cell": {"a": 7.652}, "sites": [["Ca", "8a", 0.125, 0.125, 0.125], ["Pt", "16d", 0.5, 0.5, 0.5]], "relaxed_in": "r²SCAN", "starting_structure": "a calculated one from the Materials Project"}, "ground_state": {"method": "r²SCAN", "program": "our DFT code", "energy_above_hull_meV_per_atom": 0, "magnetic_order": "none"}, "run_times": {"this_property": ["Our DFT code, r²SCAN single point with Bader charges (6 atoms, 9×9×9 k-mesh): 4 s on 4 vCPUs (AMD EPYC)."]}}